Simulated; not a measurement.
{"formula": "Cu5O2(AsO4)2", "space_group": "P-1", "property": "dielectric response", "method": {"name": "r²SCAN finite displacements for the vibrations and the Born charges, by forces and Berry phases, and HSE06 perturbation theory for the electronic permittivity, at 0 K, in its magnetic order", "program": "dft", "known_error": "In our tests of this method on magnetic insulators in which HSE06 gave a value, most of them with a U, the electronic permittivity was typically 5% from the measured one (12 crystals, whose mean errors reached 10%), and the static one typically 7% (15, many measured at room temperature, whose mean errors reached 21%)."}, "notes": ["Perturbation theory here doesn't take r²SCAN with spin, so the electronic permittivity is HSE06's, on the same structure.", "The indices and the reflectance, at normal incidence, hold well below the gap and above the vibrations, and the polarisability is by Clausius and Mossotti's relation. A single permittivity is a mean over directions, and the single index and the reflectance follow from the mean electronic permittivity. The principal indices are listed lowest first, and the birefringence is their spread.", "Tensors have x along a and y in the plane of a and b, and a Born tensor is that of the atom at its site's listed position, with a row for each direction of the field. An element's sites are numbered in the structure's order.", "The listed frequencies are harmonic, at Γ and transverse, with each degenerate set given once. Stability away from Γ wasn't calculated.", "The remaining notes are on the crystal's structure and ground state.", "r²SCAN can choose the wrong magnetic order, or give one to a crystal that really has none."], "caution": "Some of these results are doubtful; see the notes after them.", "values": {"static_permittivity": 9.46, "electronic_permittivity": 3.93, "ionic_permittivity": 5.53, "refractive_index": 1.98, "principal_refractive_indices": [1.881, 2.0, 2.061], "birefringence": 0.18, "reflectance_below_the_gap": 0.108, "electronic_polarisability_Å3_per_formula_unit": 23.1, "static_permittivity_tensor": [[8.67, -0.11, 1.34], [-0.11, 8.56, -1.13], [1.34, -1.13, 11.1]], "electronic_permittivity_tensor": [[3.94, -0.13, -0.33], [-0.13, 3.97, -0.06], [-0.33, -0.06, 3.87]], "born_charges_e": [{"site": "Cu1", "mean": 2.07, "tensor": [[1.77, -0.45, 0.04], [-0.66, 2.21, -0.46], [-0.24, -0.5, 2.22]]}, {"site": "Cu2", "mean": 1.97, "tensor": [[2.16, -0.35, -0.36], [-0.24, 1.96, 0.02], [-0.46, -0.11, 1.78]]}, {"site": "Cu3", "mean": 2.13, "tensor": [[2.38, 0.14, -0.16], [0.09, 2.13, 0.17], [-0.17, 0.24, 1.89]]}, {"site": "As", "mean": 4.08, "tensor": [[3.95, 0.14, -0.36], [0.08, 4.22, -0.13], [-0.26, -0.23, 4.07]]}, {"site": "O1", "mean": -1.56, "tensor": [[-1.37, 0, 0.02], [0.2, -1.39, 0.12], [0.12, 0.06, -1.91]]}, {"site": "O2", "mean": -1.88, "tensor": [[-1.83, -0.61, -0.04], [-0.72, -2.41, -0.48], [-0.05, -0.54, -1.38]]}, {"site": "O3", "mean": -1.9, "tensor": [[-2.47, 0.72, -0.25], [0.82, -1.99, 0.03], [-0.16, 0.01, -1.24]]}, {"site": "O4", "mean": -1.85, "tensor": [[-1.81, 0.36, 0.78], [0.37, -1.54, -0.33], [0.81, -0.14, -2.2]]}, {"site": "O5", "mean": -2.04, "tensor": [[-1.89, -0.17, 0.35], [-0.28, -2.09, 0.84], [0.28, 0.97, -2.12]]}], "infrared_active_frequencies_cm-1": [68, 101, 121, 140, 169, 196, 214, 233, 244, 262, 286, 308, 344, 401, 416, 428, 455, 483, 535, 611, 739, 789, 802, 824], "permittivity_that_each_adds": [0.23, 1.26, 0.36, 0.22, 0.33, 0.06, 0.28, 0.04, 0.16, 0.29, 0.12, 0.14, 0.08, 0.1, 0.16, 0.3, 0.19, 0.17, 0.16, 0.2, 0.24, 0.16, 0.14, 0.13], "other_optical_frequencies_cm-1": [81, 84, 126, 137, 143, 160, 188, 207, 224, 248, 276, 290, 366, 381, 407, 424, 459, 474, 534, 622, 768, 781, 800, 821], "highest_polar_longitudinal_frequency_cm-1": 893}, "structure": {"cell": {"a": 5.133, "b": 6.236, "c": 6.3, "alpha": 100.51, "beta": 96.12, "gamma": 95.13}, "sites": [["Cu", "1a", 0, 0, 0], ["Cu", "2i", 0.1396, 0.6632, 0.2206], ["Cu", "2i", 0.2586, 0.1238, 0.5563], ["As", "2i", 0.4088, 0.6636, 0.7716], ["O", "2i", 0.0174, 0.9424, 0.2849], ["O", "2i", 0.1962, 0.436, 0.6655], ["O", "2i", 0.2838, 0.3902, 0.1508], ["O", "2i", 0.2924, 0.8079, 0.9912], ["O", "2i", 0.4215, 0.8164, 0.5723]], "relaxed_in": "r²SCAN", "starting_structure": "a calculated one from the Materials Project"}, "ground_state": {"method": "r²SCAN", "program": "dft", "energy_above_hull_meV_per_atom": 15, "magnetic_order": "antiferromagnetic"}, "notes_on_the_results": {"notes": ["Of the 5.53 that the ions add to the mean permittivity, 1.26 comes from the vibration at 101 cm⁻¹ (kinetic energy 79% Cu and 13% O). The lowest vibration that adds 0.1 or more is at 68 cm⁻¹ (80% Cu and 16% O), and adds 0.23. The polar vibrations' mean frequency, weighted by what each adds and taken over inverse squares, is 150 cm⁻¹.", "The lowest optical vibration's kinetic energy is 80% Cu and 16% O, and the highest one's 89% O and 10% As.", "Where the gap without exact exchange is narrow or closed, as it is here, HSE06's electronic permittivity can be far off.", "The structure's symmetry forbids piezoelectricity.", "For comparison, the crystal was relaxed again and calculated wholly in PBEsol, with a U of 7 eV on Cu. Its volume there is 0.5% larger. Its gap on the k-mesh is then 1.44 eV. That gives a mean electronic permittivity of 5.18 and a static one of 10.9, with the lowest vibration at 77 cm⁻¹. That relaxation, and any run in PBEsol with phonons or Berry phases, count in this record's times, but not in its values.", "The remaining notes are on the crystal's structure and ground state.", "Without a U, the gap in r²SCAN of a compound with moments on an open d shell can be several times too narrow."]}, "run_times": {"this_property": ["r²SCAN finite-difference Γ-point phonons with their ground state (34 atoms, 60 k-points, spin-polarised): 2.5 h on 16 vCPUs (AMD EPYC).", "r²SCAN single point with Berry-phase polarisation, 52 runs (34 atoms, 150 k-points, spin-polarised): 7.5 to 16 min each on 16 vCPUs, summing to 10 h.", "HSE06 single point (34 atoms, 24 k-points, spin-polarised): 98 s on 16 vCPUs (AMD EPYC).", "HSE06 DFPT permittivity and Born charges with their ground state (34 atoms, 24 k-points, spin-polarised): 68 min on 32 vCPUs (AMD EPYC).", "PBEsol+U single point, 3 runs (34 atoms, spin-polarised): from 11 s (24 k-points) to 31 s (96 k-points) on 16 vCPUs (AMD EPYC), summing to 58 s.", "PBEsol+U search for the lowest filling of the orbitals (34 atoms, 8 k-points, spin-polarised, light settings): 31 s on 4 vCPUs (AMD EPYC).", "PBEsol+U relaxation (34 atoms, 24 k-points, spin-polarised, 8 steps): 33 s on 16 vCPUs (AMD EPYC).", "PBEsol+U single point with band energies, 2 runs (34 atoms, 96 k-points, spin-polarised): 85 s (bands at 22 k-points) and 87 s (bands at 112 k-points) on 16 vCPUs.", "PBEsol+U DFPT Γ-point phonons, permittivity and Born charges with their ground state (34 atoms, 60 k-points, further k-points of its own for the field's response, spin-polarised): 8.3 min on 16 vCPUs (AMD EPYC).", "Together these used 242 vCPU-hours."]}}